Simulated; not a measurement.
{"formula": "MgMn2S4", "space_group": "Imma", "property": "magnetic ground state among collinear orders", "method": {"name": "r²SCAN", "program": "dft", "known_error": "On insulators without a U in our tests, it told rightly whether a magnet has a net moment or is an antiferromagnet in 124 of 135, missed measured ordered moments by 0.4 μB on average, and gave an order to 9 of 22 that really have none."}, "notes": ["The moments are spins alone, and a site's is that within a sphere whose radius is about 0.4 of its atom's shortest bond.", "A label such as Mn1 counts that element's sites, in the structure's order."], "caution": "Some of these results are doubtful; see the notes after them.", "values": {"magnetic_order": "antiferromagnetic", "kind_of_order_is_decided_in_this_method": true, "net_moment_μB_per_formula_unit": 0.0, "site_moments_μB": {"Mn1": [4.28, -4.28], "Mn2": [3.11, -3.11], "S1": [0.11, -0.11, 0.08, -0.08], "S2": [0.04, -0.04]}, "list_of_orders": [{"order": "the ground state's order (spins opposed in none of the Mn2–Mn2 pairs at 3.54 Å, half of the Mn1–Mn2 pairs at 3.60 Å, all of the Mn1–Mn1 pairs at 3.68 Å and none at 6.20 Å)", "energy_meV_per_magnetic_atom": -18.9}, {"order": "spins opposed in none of the Mn2–Mn2 pairs at 3.54 Å, half of the Mn1–Mn2 pairs at 3.60 Å, none of the Mn1–Mn1 pairs at 3.68 Å and all at 6.20 Å", "energy_meV_per_magnetic_atom": -12.2}, {"order": "spins opposed in none of the Mn2–Mn2 pairs at 3.54 Å, half of the Mn1–Mn2 pairs at 3.60 Å, all of the Mn1–Mn1 pairs at 3.68 Å and all at 6.20 Å", "energy_meV_per_magnetic_atom": -11.6}, {"order": "parallel spins", "energy_meV_per_magnetic_atom": 0}, {"order": "spins opposed in all of the Mn2–Mn2 pairs at 3.54 Å, half of the Mn1–Mn2 pairs at 3.60 Å, all of the Mn1–Mn1 pairs at 3.68 Å and none at 6.20 Å", "energy_meV_per_magnetic_atom": 0.7}]}, "structure": {"cell": {"a": 7.069, "b": 7.352, "c": 10.174}, "sites": [["Mg", "4a", 0, 0, 0], ["Mn", "4b", 0, 0, 0.5], ["Mn", "4c", 0.25, 0.25, 0.25], ["S", "8h", 0, 0.0316, 0.2507], ["S", "8i", 0.2489, 0.25, 0.4839]], "relaxed_in": "r²SCAN", "starting_structure": "a calculated one from the Materials Project"}, "ground_state": {"method": "r²SCAN", "program": "dft", "energy_above_hull_meV_per_atom": 42}, "notes_on_the_results": {"notes": ["By their coarse meshes of k-points, the list's energies can be several meV off.", "The crystal's relaxation began in space group C2/m with 14 atoms in the primitive cell, and ended within 0.03 Å of the higher symmetry of space group Imma.", "Learned potentials relaxed some other structures of this formula and put them higher, and DFT didn't calculate them, so one may still be lower.", "Spins are parallel out to 3.53 Å, and opposed in half of the Mn1–Mn2 pairs at 3.60 Å and in all of the Mn1–Mn1 pairs at 3.68 Å. The spins form (010) layers 1.8 Å apart, two up and two down.", "This is the lowest state found from 11 collinear starts. The list's distances and energies, per Mn, are from rougher runs with fewer k-points, on the structure relaxed from parallel spins. With the two compared states relaxed and with the full k-points, this state lies 22 meV per Mn below parallel spins. The list leaves out further states, from −8.5 up.", "In its magnetic order, a distortion shifts atoms by up to 0.05 Å, which is averaged out in the structure that is given. Before that averaging, Mn1 has 6 S (3 at 2.53 and 3 at 2.57 Å).", "Calculated moments can open a gap as narrow as this crystal's in one that is really a metal, as r²SCAN's do in TaSe₂, though a real gap may also be wider."]}}